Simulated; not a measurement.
{"film": "amorphous In₂O₃", "defect": "two H in an oxygen vacancy", "method": "Plane-wave PAW DFT in VASP 6.6.1, with the potentials In_d, Ga_d_GW, Zn, O and H, at 450 eV, in a periodic amorphous cell of about 72 metal atoms, made self-consistent at the one k-point (¼, ¼, ¼). Each run begins with a rough one in PBEsol, which in a charged cell gives a BRMIX warning, as it starts from neutral atoms. Every run is a single point at a structure that r²SCAN relaxed in our DFT code, in a cell that a learned potential had quenched. A defect's structure is a minimum from a search about one site. It needn't be the lowest there, nor its charge the stable one. The cell has one defect for about 100 O, and a uniform background cancels any charge. Its O are matched to the perfect film's by the least movement, which also names any vacant site, and a distance from the defect is from the nearest of that site and its H. r²SCAN and LAK are meta-GGAs, and HSE06 is a screened hybrid. A shift is a core electron's binding energy, as XPS sees it, less its element's mean in the perfect cell. An initial-state shift has no hole, and is that of the depth of r²SCAN's 1s level, for the metals too. A shift with the hole comes from the cost in total energy of taking an electron from one atom's O 1s, In 3d, Ga 2p or Zn 2p shell and out of the cell, while the valence electrons relax, without spin, and the atoms and the other core electrons are held. That cost less the 1s level's depth is set against its mean over eight O, or two atoms of that metal, drawn at random from the perfect cell, and the difference is added to the initial-state shift. A defect's cell is aligned with the perfect one on the levels of the half of the atoms that lie furthest from the defect. The atoms described are any hydroxyl's O, the nearest metal to any H on metal and, where electrons are trapped, the nearby metal or pair of metals whose spheres gain most s electrons in r²SCAN. Beside an H, those must also match the metals that hold the electrons in our DFT code. If that leaves no O or no metal, the most changed one is added, which is that within 4 Å whose 1s level the defect moves most, up or down. In, Ga and Zn count as bonded to O within 2.65, 2.35 and 2.5 Å, and to H within 2.45, 2.2 and 2.25, and H to O within 1.3. Sites with no such form, which can be most of them, give no value. Two sites that lead to one form count once, and a quantity is over those that have it in all its methods.", "film's_making": "The film is modelled by 7 cubic, periodic and stoichiometric cells of 180 atoms, with no surface and no hydrogen of their own. A learned potential cooled each from a melt, at 30 K/ps from 1,900 to 700 K, at no pressure. Most compositions were cooled more slowly, but those like this one then tend to crystallise. 5 more of this film's cells were dropped for beginning to crystallise. r²SCAN relaxed the cells to zero pressure, though a cube keeps a shear stress of about 1 GPa, and aged them: it put a vacancy (neutral, and +2) or a proton at each O, or a hydride beside each metal atom, relaxed, undid that and relaxed again, and kept any form that was over 0.04 eV lower with no O–O or metal–metal bond. A wider search can still find lower ones. A sputtered or ALD film isn't made so, and its structure may differ.", "known_errors": "An initial-state shift can have the wrong sign beside a defect: in our first 450 or so defects, r²SCAN's hole added 0.4 to 1.0 eV at a hydroxyl, and took 0.3 to 1.0 eV from a metal with trapped electrons, 0.2 ± 0.1 from a hydride's metal and 0.1 ± 0.2 from an O beside a vacancy. Beside a charged defect that was alone, with no free carriers, the shifts would be roughly 0.2 eV higher for each positive charge and lower for each negative one, which can be 100% of them, and that isn't added. The few drawn atoms leave the zero of the shifts with a hole unsure by about 0.04 eV, or 8% of a shift of 0.5 eV. In five defects' cells, a cutoff of 600 eV or four k-points moved r²SCAN's shifts by at most 0.01 eV, or 2% of their mean size. Between gases, such shifts were within about 5% of those of PySCF with all electrons, though each metal had only two or three gases. No larger cell was tried, and no second code has repeated a film.", "lab_check": "Against hydroxyls' measured O 1s shifts in eight crystalline hydroxides and oxyhydroxides, r²SCAN's were 14% (0.16 eV) off on average, mostly too small, which passes our bar of 25%. LAK's and HSE06's were 12% off. In amorphous InGaZnO₄, ZnGa₂O₄ and ZnAl₂O₄, seven separations of O 1s from a metal's line, less the same in that metal's own oxide, were 92% (0.23 eV) off in r²SCAN, which misses that bar, though the sources themselves scatter by 0.1 to 0.3 eV. The shifts of metal–metal bonds in GaSe and InSe had the right sign and were 33% too small, but are too few for a test. No shift at a vacancy or a hydride was checked.", "summary_of": "XPS shifts", "density_g/cm³": 6.77, "cells": 7, "the In 3d shift of the nearest metal to an H on metal at charge +2, with the hole, in eV": {"values": 7, "mean": {"r²SCAN": 0.36, "LAK": 0.36, "HSE06": 0.37}, "standard_deviation": {"r²SCAN": 0.18, "LAK": 0.19, "HSE06": 0.2}, "least": {"r²SCAN": 0.06, "LAK": 0.05, "HSE06": 0.06}, "most": {"r²SCAN": 0.67, "LAK": 0.67, "HSE06": 0.71}}, "the In 3d shift of the nearest metal to an H on metal at charge 0, with the hole, in eV": {"values": 14, "how_many_of_those_are_of_a_form_that": {"leaves a lasting rearrangement of the film": 2, "relaxes to another structure in HSE06": 2}, "mean": {"r²SCAN": 0.15, "LAK": 0.15, "HSE06": 0.15}, "standard_deviation": {"r²SCAN": 0.24, "LAK": 0.25, "HSE06": 0.26}, "least": {"r²SCAN": -0.3, "LAK": -0.32, "HSE06": -0.35}, "most": {"r²SCAN": 0.55, "LAK": 0.57, "HSE06": 0.57}, "mean_by_the_atom's_neighbours,_or_for_a_hydroxyl's_H_by_its_O's": {"4 O and 1 H (4 values)": {"r²SCAN": 0.27, "LAK": 0.27, "HSE06": 0.26}, "5 O and 1 H (6 values)": {"r²SCAN": 0.0, "LAK": 0.0, "HSE06": -0.01}}}, "the O 1s shift of a hydroxyl's O at charge +2, with the hole, in eV": {"values": 7, "mean": {"r²SCAN": 1.98, "LAK": 2.14, "HSE06": 1.99}, "standard_deviation": {"r²SCAN": 0.44, "LAK": 0.45, "HSE06": 0.45}, "least": {"r²SCAN": 1.49, "LAK": 1.63, "HSE06": 1.48}}, "the O 1s shift of the most changed O within 4 Å at charge 0, with the hole, in eV": {"values": 7, "how_many_of_those_are_of_a_form_that": {"leaves a lasting rearrangement of the film": 1, "relaxes to another structure in HSE06": 1}, "mean": {"r²SCAN": -0.04, "LAK": -0.04, "HSE06": -0.04}, "standard_deviation": {"r²SCAN": 0.22, "LAK": 0.22, "HSE06": 0.23}, "least": {"r²SCAN": -0.33, "LAK": -0.34, "HSE06": -0.35}, "most": {"r²SCAN": 0.25, "LAK": 0.25, "HSE06": 0.25}, "mean_by_the_atom's_neighbours,_or_for_a_hydroxyl's_H_by_its_O's": {"In3 (3 values)": {"r²SCAN": -0.24, "LAK": -0.24, "HSE06": -0.25}, "In4 (4 values)": {"r²SCAN": 0.12, "LAK": 0.12, "HSE06": 0.11}}}, "the change from the perfect film in the mean initial-state shift of the O other than a hydroxyl's within 4 Å of the defect at charge +2, in eV": {"values": 7, "mean": {"r²SCAN": 0.16}, "standard_deviation": {"r²SCAN": 0.05}, "least": {"r²SCAN": 0.06}, "most": {"r²SCAN": 0.21}}, "the change from the perfect film in the mean initial-state shift of the O within 4 Å of the defect at charge 0, in eV": {"values": 7, "how_many_of_those_are_of_a_form_that": {"leaves a lasting rearrangement of the film": 1, "relaxes to another structure in HSE06": 1}, "mean": {"r²SCAN": -0.02}, "standard_deviation": {"r²SCAN": 0.07}, "least": {"r²SCAN": -0.11}, "most": {"r²SCAN": 0.06}}, "the change from the perfect film in the number of the cell's O other than a hydroxyl's with an initial-state shift of over +0.8 eV at charge +2": {"values": 7, "mean": {"r²SCAN": 0.86}, "standard_deviation": {"r²SCAN": 0.9}, "least": {"r²SCAN": 0.0}, "most": {"r²SCAN": 2.0}}, "the change from the perfect film in the number of the cell's O with an initial-state shift of over +0.8 eV at charge 0": {"values": 7, "how_many_of_those_are_of_a_form_that": {"leaves a lasting rearrangement of the film": 1, "relaxes to another structure in HSE06": 1}, "mean": {"r²SCAN": 0.14}, "standard_deviation": {"r²SCAN": 0.69}, "least": {"r²SCAN": -1.0}, "most": {"r²SCAN": 1.0}}}